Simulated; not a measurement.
{"material": "amorphous SiO₂/largely crystalline HfO₂ with an oxide layer of 75% Sr and 25% Ta", "family": "dipole layers between amorphous silica and largely crystalline hafnia", "design": {"dopant": "Sr", "codopant": "Ta", "share": 25}, "added_cations_1e14_per_cm2": {"Sr": 5.44, "Ta": 1.81}, "method": "Learned potentials made this structure. NEP89 quenched the two films, and PET-MAD relaxed them, and then, with every mass set to 25 u, melted the middle of the stack at 5000 K, held it at 3200 K for 4.5 ps, cooled it to 1400 K in 9 ps and then to 100 K, and relaxed it. r²SCAN at 500 eV (PAW, Γ point, dipole correction) then relaxed it for up to 12 steps, towards 0.12 eV/Å. Atoms tagged 0 stayed where the potentials put them, and those tagged 2 moved as one body. The undoped stacks' and crystalline oxides' values were calculated beforehand in the DFT code, with the same PAW files. A threshold shift is the vacuum step of a blank, which is the same stack with a layer of HfO₂, less this stack's.", "check_against_measurements": "This method missed its check: for six elements, differences between mean shifts were 0.32 V off, where 0.25 was allowed and predicting no change gives 0.44. That supports a large change's direction, and not its size. The other quantities are unchecked. Measured with Sr alone, in other stacks: the most negative of five caps of unknown dose (Kirsch et al., Applied Physics Letters, 2008), whose shifts were 0.25 to 0.6 V in size (Sivasubramani et al., VLSI Symposium 2007).", "limits": "There is no silicon channel, gate metal or fixed charge, and the layer was put at the interface by hand. The potentials have no explicit long-range electrostatics. PET-MAD's energies favour large dipoles more than r²SCAN's do, so it probably exaggerates differences between layers. The slab's free faces can set its gap. The melt's height is fixed by an assumed volume for each oxide, which the added thickness mostly repeats.", "note": "This is one small glass. Its step scatters from glass to glass by 0.6 to 1.2 V, depending on the layer, so only the mean of many is a prediction. A state's shares are as the DFT code divides it among the atoms, and another division would give other shares.", "zero_of_the_shifts": "The blank only adds HfO₂ to HfO₂, which should shift nothing, yet its vacuum step lies 0.26 ± 0.05 V from that of the stack with no layer, for an unknown cause. So the zero of these shifts is unsure by about that much, and those from the blank were mostly more negative than the measured ones.", "threshold_shift_of_all_cells_V": {"mean": -0.908, "standard_error": 0.078, "cells": 128, "mean_from_the_stack_with_no_layer": -0.643}, "r2SCAN": {"vacuum_step_hafnia_less_silica_eV": -0.934, "slab_gap_eV": 3.614, "highest_filled_state_shares": {"O": 0.95, "Si": 0.02, "Hf": 0.0, "Ta": 0.0, "Sr": 0.02}, "lowest_empty_state_shares": {"O": 0.39, "Si": 0.0, "Hf": 0.61, "Ta": 0.0, "Sr": 0.0}, "threshold_shift_V": -0.616, "largest_force_left_eV_per_angstrom": 0.105, "dopants": {"Sr": {"effective_coordination_number": 5.04, "oxygen_bond_angstrom": 2.511, "share_of_its_oxygens_on_Si": 0.44, "share_of_its_oxygens_on_Hf": 0.44}, "Ta": {"effective_coordination_number": 4.08, "oxygen_bond_angstrom": 1.906, "share_of_its_oxygens_on_Si": 0.11, "share_of_its_oxygens_on_Hf": 0.56}}, "Si_O_Si_bridges": 45, "oxygens_on_one_Si": 6, "O_O_bonds": 0}, "structure_from_the_learned_potentials": {"cell_angstrom": [10.5, 10.5, 29.0], "elements": "O O Si O O O O O O O Si O O O Si Si O O Si Si O O Si Si O O Si O Si Si O Si Si Si Si Si O Si Si O Si O Si O O O O O Si O O O O O O Si O O O O O O O Si O O Si O O O O O Hf O O Hf O O O O O Hf Hf Hf O Hf O O O O Hf O O O Hf O O Hf Hf O O O O O O O Hf O O O Hf Hf Hf O O O O O O O O Hf O O O Hf Hf Hf O Hf O Hf O O Hf O O O O Hf Hf Hf O O O Ta Sr O O O O Sr O O Sr Sr O Sr O Ta Sr O O", "tags": "0101110100101101000010010111110001110000000001010000111101111101111110002112122122111122222122111122112112122111211221212211211212222112112212211111111111111111111", "positions_angstrom": [[8.918, 8.432, 8.218], [3.404, 0.118, 12.232], [9.775, 1.052, 6.984], [7.931, 10.311, 9.978], [9.78, 8.502, 10.709], [3.399, 2.538, 11.725], [4.837, 8.443, 7.816], [3.88, 10.037, 15.526], [6.283, 1.078, 8.432], [0.777, 1.049, 6.397], [10.067, 9.215, 14.655], [5.702, 6.305, 5.387], [0.73, 0.147, 10.758], [4.888, 6.466, 9.768], [7.134, 6.383, 6.26], [3.334, 9.297, 11.27], [3.78, 4.45, 5.132], [2.109, 9.531, 5.272], [1.842, 8.138, 6.113], [5.511, 2.351, 7.786], [4.678, 8.466, 11.523], [2.535, 3.349, 7.086], [4.111, 5.93, 5.783], [8.036, 3.882, 10.281], [6.579, 3.515, 7.563], [1.901, 8.565, 11.588], [0.526, 1.352, 9.741], [4.11, 4.99, 11.74], [0.416, 9.284, 11.575], [8.466, 8.78, 9.777], [4.159, 5.885, 7.407], [8.142, 3.76, 7.285], [2.794, 3.078, 8.655], [10.475, 3.578, 11.913], [2.859, 4.021, 11.328], [6.268, 8.129, 11.818], [8.94, 2.442, 6.684], [2.239, 0.499, 5.97], [9.228, 8.556, 6.627], [8.087, 7.658, 5.858], [5.133, 6.892, 8.25], [8.111, 5.044, 6.26], [3.501, 2.99, 5.821], [4.367, 2.756, 8.855], [4.866, 2.257, 6.312], [0.077, 2.59, 10.646], [2.849, 6.98, 5.464], [6.08, 6.511, 12.182], [3.508, 9.333, 8.145], [3.264, 0.193, 7.251], [6.653, 6.576, 7.802], [2.259, 8.384, 7.682], [7.183, 7.99, 10.419], [2.892, 7.455, 14.622], [1.426, 4.391, 12.03], [4.525, 1.339, 12.117], [0.204, 7.961, 6.17], [2.528, 4.233, 9.744], [7.686, 2.298, 10.505], [10.049, 7.642, 14.814], [5.536, 0.892, 10.896], [10.25, 2.97, 13.365], [8.663, 4.085, 8.796], [6.849, 0.992, 9.964], [3.376, 9.704, 9.691], [6.584, 4.577, 10.502], [5.447, 5.6, 11.005], [1.903, 1.792, 9.045], [9.08, 4.379, 11.447], [9.102, 10.183, 6.375], [2.8, 1.732, 5.039], [9.939, 0.973, 8.604], [10.346, 8.015, 23.534], [1.717, 5.426, 16.615], [3.577, 2.774, 18.184], [6.845, 2.768, 23.537], [1.616, 5.199, 20.32], [1.598, 4.061, 23.908], [3.345, 1.292, 22.147], [6.456, 10.371, 18.128], [10.344, 9.267, 21.951], [3.345, 2.766, 23.535], [5.086, 1.316, 18.683], [10.488, 9.284, 19.754], [1.054, 9.769, 15.344], [8.638, 6.221, 18.325], [8.596, 1.622, 23.961], [3.345, 6.543, 22.149], [6.846, 6.542, 22.148], [8.594, 9.311, 23.909], [8.596, 5.43, 22.436], [0.164, 0.114, 18.238], [10.346, 6.545, 22.145], [1.594, 1.62, 23.959], [1.749, 1.318, 18.333], [7.237, 7.635, 18.61], [3.378, 0.135, 18.326], [10.259, 3.822, 19.923], [3.346, 8.016, 23.536], [5.095, 1.62, 23.96], [1.442, 2.716, 19.699], [4.863, 7.959, 19.469], [10.345, 1.294, 22.148], [8.659, 2.708, 19.609], [3.358, 5.515, 18.508], [5.096, 6.87, 23.961], [5.221, 6.474, 18.044], [6.844, 9.266, 21.952], [10.344, 4.017, 21.954], [6.788, 5.128, 18.307], [6.69, 9.176, 19.719], [6.991, 4.1, 16.304], [6.847, 8.015, 23.536], [2.557, 8.076, 17.673], [5.325, 7.372, 16.375], [5.091, 4.061, 23.909], [8.592, 4.062, 23.911], [4.797, 4.675, 16.591], [6.846, 1.293, 22.149], [5.053, 10.422, 20.317], [8.598, 6.87, 23.961], [5.095, 0.18, 22.436], [10.395, 5.049, 18.372], [5.123, 2.605, 20.225], [3.345, 4.016, 21.951], [3.259, 9.126, 19.756], [6.842, 3.739, 19.803], [1.594, 0.18, 22.433], [8.561, 5.248, 20.267], [5.095, 5.43, 22.436], [5.095, 9.31, 23.909], [8.594, 0.181, 22.436], [6.845, 4.015, 21.953], [8.441, 5.556, 16.481], [1.468, 6.445, 18.576], [1.593, 9.311, 23.907], [5.139, 5.135, 20.321], [1.656, 7.928, 20.045], [3.346, 9.265, 21.952], [10.346, 2.766, 23.537], [3.465, 4.013, 19.895], [1.594, 5.431, 22.436], [1.594, 6.87, 23.961], [5.338, 1.618, 13.424], [10.121, 7.647, 18.56], [2.946, 4.004, 16.564], [7.695, 2.329, 13.586], [6.831, 8.955, 13.013], [6.461, 2.62, 18.002], [6.625, 4.351, 14.436], [1.641, 10.491, 20.311], [1.914, 1.495, 14.274], [8.201, 2.663, 15.864], [10.407, 9.682, 13.054], [8.551, 1.015, 17.439], [4.686, 5.771, 14.293], [1.637, 2.39, 16.635], [10.338, 5.369, 14.982], [8.842, 10.082, 15.259], [2.638, 8.75, 15.826], [6.331, 9.351, 15.277], [8.578, 9.952, 20.159], [3.003, 3.74, 14.77]]}, "structure_after_r2SCAN": {"cell_angstrom": [10.5, 10.5, 29.0], "elements": "O O Si O O O O O O O Si O O O Si Si O O Si Si O O Si Si O O Si O Si Si O Si Si Si Si Si O Si Si O Si O Si O O O O O Si O O O O O O Si O O O O O O O Si O O Si O O O O O Hf O O Hf O O O O O Hf Hf Hf O Hf O O O O Hf O O O Hf O O Hf Hf O O O O O O O Hf O O O Hf Hf Hf O O O O O O O O Hf O O O Hf Hf Hf O Hf O Hf O O Hf O O O O Hf Hf Hf O O O Ta Sr O O O O Sr O O Sr Sr O Sr O Ta Sr O O", "tags": "0101110100101101000010010111110001110000000001010000111101111101111110002112122122111122222122111122112112122111211221212211211212222112112212211111111111111111111", "positions_angstrom": [[8.918, 8.432, 8.218], [3.421, 0.14, 12.216], [9.775, 1.052, 6.984], [7.903, 10.287, 9.995], [9.841, 8.561, 10.721], [3.254, 2.522, 11.545], [4.837, 8.443, 7.816], [4.498, 9.574, 15.406], [6.283, 1.078, 8.432], [0.777, 1.049, 6.397], [10.521, 8.893, 14.7], [5.702, 6.305, 5.387], [0.739, 0.21, 10.827], [4.867, 6.505, 9.77], [7.134, 6.383, 6.26], [3.432, 9.316, 11.25], [3.78, 4.45, 5.132], [2.109, 9.531, 5.272], [1.842, 8.138, 6.113], [5.511, 2.351, 7.786], [4.818, 8.562, 11.492], [2.535, 3.349, 7.086], [4.111, 5.93, 5.783], [8.013, 3.886, 10.265], [6.579, 3.515, 7.563], [2.005, 8.547, 11.48], [0.544, 1.353, 9.727], [4.09, 4.94, 11.659], [0.534, 9.275, 11.573], [8.507, 8.774, 9.794], [4.159, 5.885, 7.407], [8.142, 3.76, 7.285], [2.794, 3.078, 8.655], [10.448, 3.565, 11.833], [2.784, 4.045, 11.252], [6.356, 8.094, 11.838], [8.94, 2.442, 6.684], [2.239, 0.499, 5.97], [9.228, 8.556, 6.627], [8.087, 7.658, 5.858], [5.133, 6.892, 8.25], [8.111, 5.044, 6.26], [3.501, 2.99, 5.821], [4.367, 2.756, 8.855], [4.866, 2.257, 6.312], [0.067, 2.65, 10.524], [2.849, 6.98, 5.464], [6.049, 6.486, 12.171], [3.508, 9.333, 8.145], [3.264, 0.193, 7.251], [6.653, 6.576, 7.802], [2.259, 8.384, 7.682], [7.275, 7.92, 10.441], [3.177, 7.197, 14.338], [1.363, 4.438, 11.969], [4.444, 1.439, 12.038], [0.204, 7.961, 6.17], [2.475, 4.282, 9.669], [7.678, 2.295, 10.489], [10.359, 7.33, 14.575], [5.528, 0.918, 10.897], [10.253, 2.84, 13.231], [8.663, 4.085, 8.796], [6.836, 0.984, 9.96], [3.433, 9.745, 9.678], [6.56, 4.585, 10.446], [5.428, 5.601, 10.971], [1.924, 1.77, 9.028], [9.049, 4.377, 11.434], [9.102, 10.183, 6.375], [2.8, 1.732, 5.039], [9.939, 0.973, 8.604], [10.425, 7.59, 23.295], [1.823, 5.112, 16.43], [3.65, 2.322, 17.92], [6.925, 2.342, 23.298], [1.684, 4.784, 20.09], [1.678, 3.635, 23.669], [3.425, 0.866, 21.908], [6.582, 9.971, 17.893], [10.424, 8.841, 21.712], [3.425, 2.34, 23.296], [5.171, 0.891, 18.415], [10.568, 8.888, 19.532], [1.541, 9.326, 15.364], [8.715, 5.837, 18.134], [8.675, 1.196, 23.722], [3.425, 6.117, 21.91], [6.926, 6.116, 21.909], [8.674, 8.885, 23.67], [8.676, 5.004, 22.197], [0.223, -0.26, 18.054], [10.426, 6.119, 21.906], [1.674, 1.194, 23.72], [1.832, 0.882, 18.085], [7.299, 7.277, 18.307], [3.462, -0.308, 18.042], [10.357, 3.42, 19.682], [3.425, 7.59, 23.297], [5.175, 1.194, 23.721], [1.544, 2.306, 19.455], [4.99, 7.528, 19.389], [10.425, 0.868, 21.909], [8.749, 2.325, 19.371], [3.428, 5.021, 18.293], [5.176, 6.444, 23.722], [5.232, 6.062, 17.993], [6.924, 8.84, 21.713], [10.424, 3.591, 21.715], [6.842, 4.755, 18.086], [6.781, 8.786, 19.492], [7.052, 3.776, 16.076], [6.926, 7.589, 23.296], [2.774, 7.638, 17.62], [5.098, 7.029, 16.317], [5.171, 3.635, 23.67], [8.672, 3.636, 23.672], [4.852, 4.178, 16.316], [6.925, 0.867, 21.91], [5.14, 10.024, 20.054], [8.678, 6.444, 23.722], [5.175, -0.246, 22.197], [10.471, 4.655, 18.142], [5.182, 2.176, 19.983], [3.425, 3.59, 21.712], [3.328, 8.694, 19.505], [6.904, 3.328, 19.565], [1.674, -0.245, 22.194], [8.638, 4.848, 20.035], [5.175, 5.005, 22.197], [5.174, 8.884, 23.67], [8.674, -0.244, 22.197], [6.925, 3.589, 21.714], [8.536, 5.216, 16.285], [1.547, 6.059, 18.396], [1.673, 8.885, 23.668], [5.209, 4.717, 20.065], [1.711, 7.522, 19.877], [3.425, 8.839, 21.712], [10.425, 2.34, 23.298], [3.521, 3.524, 19.665], [1.674, 5.005, 22.197], [1.674, 6.444, 23.722], [5.218, 1.93, 13.293], [10.199, 7.251, 18.355], [2.971, 3.618, 16.349], [7.636, 2.138, 13.322], [7.002, 8.873, 13.024], [6.542, 2.233, 17.807], [6.812, 4.229, 14.241], [1.757, 10.085, 20.06], [1.654, 1.229, 14.062], [8.143, 2.267, 15.594], [10.719, 9.609, 13.128], [8.652, 0.722, 17.267], [4.696, 5.341, 14.125], [1.63, 2.043, 16.45], [10.472, 5.069, 14.788], [9.3, 9.686, 15.394], [3.251, 8.307, 15.738], [6.842, 8.689, 15.386], [8.658, 9.546, 19.948], [2.875, 3.438, 14.548]]}, "run_times": ["melt and quench of 2 cells with the learned potential PET-MAD, 64 runs (163 atoms): 2,571 to 5,003 s each on 4 vCPUs (AMD EPYC, Intel Xeon).", "r²SCAN relaxation, 128 runs (163 atoms): 130 to 856 s each on 16 vCPUs (AMD EPYC, Intel Xeon).", "HSE06 single point, 4 runs (163 atoms): 419 to 709 s each on 16 vCPUs (AMD EPYC, Intel Xeon)."]}